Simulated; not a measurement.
{"formula": "LiGaSe2", "space_group": "Pna2_1", "property": "second-order optical susceptibility", "method": {"name": "r²SCAN perturbation theory to third order, for the electrons at low frequency with the ions held", "program": "The DFT code, with our own scripts for the figures over directions", "known_error": "In our tests on 17 crystals with gaps over 1.5 eV in r²SCAN, a main entry was typically 15% from the one measured with infrared light and at worst 3 times it, in NaNO₂, and small entries were far rougher."}, "notes": ["The response has local fields but no excitons, and keeps r²SCAN's own gap, which is about 2.7 eV on its k-mesh, though a mesh can miss the band edges.", "d is half of χ⁽²⁾, in Voigt's notation with x, y and z along a, b and c. Symmetry, and Kleinman's at low frequency, gives the entries that aren't listed, and all change sign in the inverted crystal.", "A powder's d is Kurtz and Perry's root mean square over orientations, which ignores phase matching. The largest d is a size, without its sign.", "The remaining notes are on the crystal's structure and ground state.", "The gap in r²SCAN is typically 20 to 30% too narrow, by our tests."], "values": {"powder_d_pm_per_V": 9.78, "largest_d_with_pump_and_harmonic_polarised_alike_pm_per_V": 19.7, "light_polarised_for_that_d": "along c", "d_pm_per_V": {"d33": 19.7, "d31": -8.78, "d32": -7.69}, "refractive_indices_for_light_polarised": {"along a": 2.316, "along b": 2.259, "along c": 2.315}, "miller_ratio_pm_per_V": 0.125}, "structure": {"cell": {"a": 6.878, "b": 8.278, "c": 6.591}, "sites": [["Li", "4a", 0.0875, 0.1218, 0], ["Ga", "4a", 0.0729, 0.626, 0.0032], ["Se", "4a", 0.0662, 0.6184, 0.3704], ["Se", "4a", 0.0937, 0.1346, 0.3871]], "relaxed_in": "r²SCAN", "starting_structure": "a measured one from the Crystallography Open Database"}, "ground_state": {"method": "r²SCAN", "program": "dft", "energy_above_hull_meV_per_atom": 0, "magnetic_order": "none"}, "notes_on_the_results": {"notes": ["Miller's ratio is the powder's d over the cube of the mean linear susceptibility. The run bounds its own numerical error at 0.01 pm/V in an entry of d."]}, "run_times": {"this_property": ["r²SCAN DFPT Raman tensors and χ⁽²⁾ with their ground state (16 atoms, 48 k-points, 150-point k-mesh for the density and further k-points of its own for the field's response): 3.8 min on 16 vCPUs (AMD EPYC)."]}}